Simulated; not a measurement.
{"title": "HCl splitting its H–Cl bond, from starts over Zr and NH, on bare ZrN(100) (after 1 HCl)", "sort": "an anion's further protonation", "process": "chemical etching, by neutral molecules or atoms in a vacuum, with no ions, light or solvent", "equation": "*NH + HCl(g) → Cl (on 1 Zr) + *NH–H", "notation": "A star marks an atom that is bound to the rest of the solid, a dot a dangling bond, and (g) one molecule or atom in the gas. A cation is written with every halogen that touches it, shared ones included, and without its other anions, so that isn't its valence.", "surface": "bare ZrN(100). The surface had already been through *Zr + *N + HCl(g) → *Zr–Cl + *N–H. Each earlier step gave the lowest such product that a search found, whatever its barrier.", "molecules": ["HCl, hydrogen chloride"], "series": [{"series": "A molecule parts over two of the surface's atoms (the etchant: HCl; the proton's relay: none; the earlier steps: 1 × HCl on one anion; the atoms to which its halves are drawn: a cation and NH)", "what_changes": "the surface and its site", "here": "bare ZrN(100); Zr and NH"}, {"series": "A molecule parts over two of the surface's atoms (the etchant: HX; the proton's relay: none; the surface: bare ZrN(100); the earlier steps: 1 × HX on one N; the atoms to which its halves are drawn: Zr and NH)", "what_changes": "the halogen X", "here": "Cl"}], "method": {"slab": "The slab was cut from the bulk crystal, with 4 atomic layers. The lowest 2 are held at the bulk's places. For this record DFT relaxed all but the 52 held atoms of the slab's 106 (Zr₅₂N₅₂HCl), in a periodic cell of 11.67 by 11.67 Å at 90° (1.36 nm²) that is 25 Å high.", "dft": "Plane-wave PAW DFT, with a cutoff of 510 eV (around which the plane waves fade out), a 3×3 mesh of k-points centred on Γ, Gaussian smearing of 0.2 eV and a dipole correction. Each gas is one molecule in a box, at the same cutoff. Structures were converged on r²SCAN+rVV10's own forces, to 0.03 eV/Å unless a doubt says otherwise, by our optimiser, in which a learned potential only chooses the next point. Each energy is then a single point with a search for lower electronic states, magnetic ones included. The values in rev-vdW-DF2 and RPBE are such single points on r²SCAN+rVV10's structures, and not those methods' own minima or saddles. RPBE has no dispersion term, so can put a state that dispersion binds, as it does a large adsorbed molecule, far too high.", "search": "Paths were searched with the potential PET-MAD (PET-MAD-S 1.6, learned from r²SCAN without spin), with D3(BJ) added. From 5 choices of reacting atoms it relaxed 107 poses with the bonds half made, tried to climb from 13 of them to saddles, and drove the bonds from 10 other starts, and found 10 paths, repeats included. 5 of the lowest paths were then tried in DFT. The record gives one that runs downhill from the gas if there is one, and otherwise the lowest, preferring those without side reactions. Each saddle has a negative curvature in DFT, and was followed down on both sides. A lower path, or another reaction altogether, may exist. Any barrier between the gas and the path's start wasn't searched for in DFT. Beside those counts, a second search from 31 new starts, with another learned potential, offered DFT two further paths.", "zero_point_terms": "They are harmonic, from the vibrations of 13 atoms at and around the reacting bonds, with all the others held.", "warnings": "The optimiser's points go through the program's interface for dynamics, which can warn of a trajectory's energy whenever the search jumps to an unrelated structure. A real change of electronic state at a given structure shows against its single point, and is then listed as a doubt."}, "known_errors": ["This sort of step hasn't been checked against measurements. Where 17 saddles from the same search were set against experiments, mostly for small molecules on silicon and metals, r²SCAN+rVV10's energy from the gas was off by 0.38 eV on average (70% of their mean size), and too low in 16. In a related check of 14 measured bonds of H, O, Cl and I atoms to metals, r²SCAN+rVV10 overbound by a mean 12% (28% in the four with a halogen), where RPBE erred by 5%.", "In a random 44 steps with a whole barrier, a harder search from another seed moved that by a mean 0.04 eV (3%), and lowered no highest saddle by over 0.05 eV, but in two it found only a barrier 0.3 or 0.5 eV (5 or 48%) higher. Of eight with a partial or stray path, it lowered one by 1.05 eV (75% of those barriers' mean). Of 11 with no barrier, it gave a saddle in one. ", "Energies are electronic ones, extrapolated to no smearing, with no zero-point, thermal or entropy terms and no spin–orbit coupling. They hold for this slab and coverage, and the slab's size wasn't varied for this case.", "A surface that earlier steps prepared may not be in its lowest form. "], "reacting_bonds": {"mechanism_searched": "The molecule's Cl is drawn towards Zr, but may end elsewhere. Its H goes to NH.", "site_and_mechanism": "over two bonded atoms", "bonds_to_form": ["N92–H108"], "bonds_to_break": ["Cl107–H108"], "pairs_that_the_search_drew_together": ["Zr80–Cl107"], "bonds_free_to_break_or_stay": ["Zr80–N92"]}, "outcome": "One saddle was found on the path. In the adsorbed complex H108 is shared between the acid's own Cl107 and the surface's Cl105, at 1.56 and 1.55 Å, and Cl107 is also bonded to Zr84. That counts as adsorption, by a strong hydrogen bond.", "values": [{"quantity": "barrier", "definition": "The energy of the saddle less that of the adsorbed complex. The path itself starts 0.33 eV above the latter, and no barrier between those two was calculated.", "eV": {"r²SCAN+rVV10": 0.75, "rev-vdW-DF2": 0.73, "RPBE": 0.67}, "agreement": "The slab's 2 methods with dispersion span 0.02 eV, or 3% of r²SCAN+rVV10's value.", "zero_point_term_to_add_eV": {"r²SCAN+rVV10": 0.02}}, {"quantity": "saddle's energy from the gas", "definition": "The energy of the saddle less that of the reactants apart. It's negative where the saddle lies below the gas's level.", "eV": {"r²SCAN+rVV10": -0.31, "rev-vdW-DF2": -0.22, "RPBE": 0.19}, "agreement": "The slab's 2 methods with dispersion agree on the sign, and span 0.09 eV, or 29% of r²SCAN+rVV10's value. RPBE, without dispersion, has the opposite sign to r²SCAN+rVV10.", "zero_point_term_to_add_eV": {"r²SCAN+rVV10": 0.01}}, {"quantity": "reverse barrier", "definition": "The energy of the saddle less that of the path's end.", "eV": {"r²SCAN+rVV10": 1.98, "rev-vdW-DF2": 1.67, "RPBE": 2.0}, "agreement": "The slab's 2 methods with dispersion span 0.31 eV, or 16% of r²SCAN+rVV10's value.", "zero_point_term_to_add_eV": {"r²SCAN+rVV10": -0.2}}, {"quantity": "adsorption energy", "definition": "The energy of the adsorbed complex less that of the reactants apart. It's negative where the gas binds, before it reacts. Only places near the reacting sites were searched.", "eV": {"r²SCAN+rVV10": -1.05, "rev-vdW-DF2": -0.95, "RPBE": -0.49}, "agreement": "The slab's 2 methods with dispersion agree on the sign, and span 0.10 eV, or 10% of r²SCAN+rVV10's value. RPBE, without dispersion, has the same sign as r²SCAN+rVV10.", "zero_point_term_to_add_eV": {"r²SCAN+rVV10": -0.01}}, {"quantity": "reaction energy", "definition": "The energy of the path's end less that of the reactants apart. It's negative where the step releases energy. The product is the minimum in which this path ends, and may not be the lowest.", "eV": {"r²SCAN+rVV10": -2.29, "rev-vdW-DF2": -1.89, "RPBE": -1.81}, "agreement": "The slab's 2 methods with dispersion agree on the sign, and span 0.40 eV, or 17% of r²SCAN+rVV10's value. RPBE, without dispersion, has the same sign as r²SCAN+rVV10.", "zero_point_term_to_add_eV": {"r²SCAN+rVV10": 0.21}}], "rate_constants": {"about": "log₁₀ of rates in s⁻¹ over one saddle at one site, by harmonic transition-state theory. Each takes its method's energies, and r²SCAN+rVV10's quantum vibrations of the atoms that the zero-point terms cover, with those under 50 cm⁻¹ raised to that. The spread is that of the methods with dispersion. It isn't the whole error, since tunnelling, other paths, anharmonic motion and the other atoms' entropy are left out. None is given where a barrier is too low for the theory, or from a molecule that the method binds by under 3kT. They haven't been checked against measurements, and aren't rates of growth or etching.", "tables": [{"of": "From the gas over the saddle. It's for a free site and an ideal gas at 1 Torr, and holds while adsorbed molecules mostly desorb again. None is given where they would mostly fill the site.", "rates": [{"celsius": 600, "log10_per_second": {"r²SCAN+rVV10": null, "rev-vdW-DF2": 4.4, "RPBE": 2.0}}]}, {"of": "From the adsorbed complex over the saddle. The molecule can desorb instead, so this doesn't rank gases by how readily they react.", "rates": [{"celsius": 25, "log10_per_second": {"r²SCAN+rVV10": 0.1, "rev-vdW-DF2": 0.3, "RPBE": 1.3}, "spread_in_decades": 0.2}, {"celsius": 250, "log10_per_second": {"r²SCAN+rVV10": 5.8, "rev-vdW-DF2": 5.9, "RPBE": 6.5}, "spread_in_decades": 0.1}, {"celsius": 600, "log10_per_second": {"r²SCAN+rVV10": 8.7, "rev-vdW-DF2": 8.8, "RPBE": 9.1}, "spread_in_decades": 0.1}]}, {"of": "Backwards from the path's end over the saddle.", "rates": [{"celsius": 25, "log10_per_second": {"r²SCAN+rVV10": -17.2, "rev-vdW-DF2": -11.9, "RPBE": -17.4}, "spread_in_decades": 5.3}, {"celsius": 250, "log10_per_second": {"r²SCAN+rVV10": -4.1, "rev-vdW-DF2": -1.1, "RPBE": -4.2}, "spread_in_decades": 3.0}, {"celsius": 600, "log10_per_second": {"r²SCAN+rVV10": 3.0, "rev-vdW-DF2": 4.8, "RPBE": 2.9}, "spread_in_decades": 1.8}]}]}, "states": {"about": "All of these are r²SCAN+rVV10's, unless a key names another method. An atom's number is its place in the cell, and a bonded neighbour is any atom within about 1.3 times the sum of the covalent radii, which at a saddle can be a mere contact. Energies count from the surface before the step, with any arriving gas far away. An imaginary wavenumber is from DFT's curvature along a direction that the optimiser's model gave, so its size is a lower limit. Stiff vibrations are the harmonic ones above 1300 cm⁻¹, of the atoms around the reacting bonds alone. Where a molecule has no bound empty level, its LUMO is a state of its box. A d band's centre is taken from 10 eV below the Fermi level to 5 eV above. The dipole is the whole cell's, and is positive where its positive end is on top.", "in_order": [{"state": "the surface before the step", "is": "a minimum", "lengths_Å": {"Zr80–N92": 2.35}, "stiff_vibrations_per_cm": [3217], "bonded_neighbours_Å": {"Zr80": "N67 2.17, N94 2.21, N93 2.29, N102 2.30, N92 2.35", "N92": "H106 1.03, Zr80 2.35, Zr58 2.39, Zr84 2.39, Zr79 2.39, Zr83 2.45"}, "bader_charges_e": {"Zr80": 1.97, "N92": -1.8}, "work_function_eV": 2.92, "d_band_centres_from_the_fermi_level_eV": {"Zr80": 0.74}, "dipole_e_Å": -0.17}, {"state": "the arriving gas", "is": "a molecule of HCl", "lengths_Å": {"Cl107–H108": 1.28}, "stiff_vibrations_per_cm": [2972], "bonded_neighbours_Å": {"Cl107": "H108 1.28", "H108": "Cl107 1.28"}, "bader_charges_e": {"Cl107": -0.29, "H108": 0.29}, "homo_lumo_gap_eV": {"r²SCAN+rVV10": 7.77}}, {"state": "the adsorbed complex", "is": "a minimum off the path, the lowest that was found with the gas whole or only sharing its H, which may lie at another site", "energy_eV": -1.05, "lengths_Å": {"Cl107–H108": 1.56, "Cl107–Zr84": 2.71, "H108–Cl105": 1.55}, "stiff_vibrations_per_cm": [3342], "bonded_neighbours_Å": {"Zr84": "N97 2.20, N71 2.24, N96 2.30, N93 2.30, N92 2.42, Cl107 2.71", "Cl105": "H108 1.55, Zr83 2.72", "Cl107": "H108 1.56, Zr84 2.71", "H108": "Cl105 1.55, Cl107 1.56"}, "bader_charges_e": {"Zr84": 2.06, "Cl105": -0.62, "Cl107": -0.63, "H108": 0.41, "sum over the atoms from the gas": -0.21}, "work_function_eV": 2.9, "dipole_e_Å": -0.15, "other_bonds_since_the_reactants": "Zr84–Cl107 and Cl105–H108 formed"}, {"state": "the path's start", "is": "a minimum", "energy_eV": -0.72, "lengths_Å": {"N92–H108": 2.88, "Cl107–H108": 1.38, "Zr80–Cl107": 2.96, "Zr80–N92": 2.36}}, {"state": "the saddle", "is": "a saddle", "energy_eV": -0.31, "lengths_Å": {"N92–H108": 1.66, "Cl107–H108": 1.4, "Zr80–Cl107": 2.8, "Zr80–N92": 2.36}, "angles_deg": {"Cl107–H108–N92": 168, "Zr80–N92–H108": 66}, "imaginary_wavenumber_per_cm": 243, "stiff_vibrations_per_cm": [1670, 3002], "bonded_neighbours_Å": {"Zr80": "N94 2.20, N67 2.24, N93 2.30, N102 2.31, N92 2.36, H108 2.28, Cl107 2.80", "N92": "H106 1.04, Zr80 2.36, Zr79 2.42, Zr84 2.42, Zr83 2.55, Zr58 2.61", "Cl107": "H108 1.40, Zr80 2.80", "H108": "Cl107 1.40, Zr80 2.28"}, "bader_charges_e": {"Zr80": 2.0, "N92": -1.73, "Cl107": -0.49, "H108": 0.35, "sum over the atoms from the gas": -0.15}, "work_function_eV": 3.15, "dipole_e_Å": -0.34}, {"state": "the path's end", "is": "a minimum", "energy_eV": -2.29, "lengths_Å": {"N92–H108": 1.02, "Cl107–H108": 3.0, "Zr80–Cl107": 4.02, "Zr80–N92": 2.28}, "stiff_vibrations_per_cm": [1527, 3388, 3486], "bonded_neighbours_Å": {"Zr80": "N94 2.24, N67 2.27, N92 2.28, N93 2.28, N102 2.35", "N92": "H106 1.02, H108 1.02, Zr80 2.28, Zr79 2.28", "Cl107": "Zr81 2.49", "H108": "N92 1.02"}, "bader_charges_e": {"Zr80": 1.93, "N92": -1.41, "Cl107": -0.76, "H108": 0.36, "sum over the atoms from the gas": -0.4}, "work_function_eV": 3.55, "dipole_e_Å": -0.64, "other_bonds_since_the_reactants": "Zr81–Cl107 formed, and Zr58–N92, Zr83–N92 and Zr84–N92 parted"}]}, "structures": {"about": "Positions in Å of the reacting groups and the atoms that hold them, with the vacuum along +z. The minima and saddles are r²SCAN+rVV10's. The slab is periodic in its plane, so two bonded atoms may be printed a cell apart.", "the path's start": "Zr58 0.45 -2.25 10.56; N67 0.01 -0.01 10.62; Zr79 -1.91 -2.71 12.76; Zr80 -0.01 0.10 12.83; Zr81 -2.70 1.80 12.77; Zr83 0.91 -4.60 12.88; Zr84 2.80 -1.77 12.76; N92 0.44 -2.21 12.85; N93 2.25 0.45 12.90; N94 -0.46 2.26 12.96; N102 -2.25 -0.45 12.90; H106 0.47 -2.40 13.86; Cl107 0.13 -0.57 15.71; H108 0.39 -1.92 15.72", "the saddle": "Zr58 0.45 -2.24 10.64; N67 0.00 0.00 10.58; Zr79 -1.88 -2.70 12.78; Zr80 -0.02 0.11 12.82; Zr81 -2.71 1.80 12.77; Zr83 0.93 -4.64 12.91; Zr84 2.78 -1.77 12.78; N92 0.43 -2.17 13.24; N93 2.26 0.46 12.89; N94 -0.46 2.26 12.91; N102 -2.26 -0.44 12.89; H106 0.55 -2.74 14.11; Cl107 0.05 -0.27 15.59; H108 0.25 -1.26 14.62", "the path's end": "Zr58 0.43 -2.25 10.60; N67 0.00 0.01 10.63; Zr79 -1.84 -2.66 12.91; Zr80 -0.04 0.02 12.91; Zr81 -2.72 1.80 12.97; Zr83 0.94 -4.61 12.95; Zr84 2.82 -1.78 12.78; N92 -0.67 -1.49 14.49; N93 2.21 0.43 12.95; N94 -0.44 2.22 12.85; N102 -2.35 -0.39 12.76; H106 -0.02 -2.02 15.07; Cl107 -2.68 1.66 15.46; H108 -1.31 -0.99 15.11"}, "run_times": ["search for the lowest product with the learned potential PET-MAD and D3(BJ) (106 atoms): 178 s on 16 vCPUs (AMD EPYC).", "r²SCAN+rVV10 relaxation, with the learned potential PET-MAD choosing the steps, 6 runs (104 to 108 atoms): 135 to 612 s each on 16 vCPUs (AMD EPYC, Intel Xeon, Intel Xeon 6975P-C).", "r²SCAN+rVV10 single point, with a search for lower electronic states, 9 runs (104 to 108 atoms): 690 to 1,465 s each on 16 vCPUs (AMD EPYC, Intel Xeon).", "r²SCAN+rVV10 relaxation of a molecule in the DFT code, with the learned potential PET-MAD choosing the steps (2 atoms): 11 s on 8 vCPUs (AMD EPYC).", "r²SCAN+rVV10 single point of a molecule in the DFT code, with a search for lower electronic states (2 atoms): 14 s on 8 vCPUs (AMD EPYC).", "relaxations with the learned potential PET-MAD and D3(BJ) (106 atoms): 135 s on 8 vCPUs (Intel Xeon).", "search for the step's paths with the learned potential PET-MAD and D3(BJ) (108 atoms): 892 s on 16 vCPUs (AMD EPYC).", "starts for a second search with the learned potential PET-MAD and D3(BJ) (108 atoms): 213 s on 8 vCPUs (Intel Xeon).", "searches for saddles and their ends with a learned potential, and not DFT (108 atoms): 80 s on one shared H100.", "single points on a second search's paths with the learned potential PET-MAD and D3(BJ) (108 atoms): 90 s on 4 vCPUs (AMD EPYC).", "r²SCAN+rVV10 search for saddles and their ends in the DFT code, with the learned potential PET-MAD choosing the steps (108 atoms): 4,611 s on 16 vCPUs (AMD EPYC).", "rev-vdW-DF2 single point of a molecule in the DFT code, with a search for lower electronic states (2 atoms): 8 s on 8 vCPUs (AMD EPYC).", "RPBE single point of a molecule in the DFT code, with a search for lower electronic states (2 atoms): 5 s on 8 vCPUs (AMD EPYC).", "rev-vdW-DF2 single point, with a search for lower electronic states (106 atoms): 550 s on 16 vCPUs (AMD EPYC).", "RPBE single point, with a search for lower electronic states (106 atoms): 1,045 s on 16 vCPUs (Intel Xeon).", "rev-vdW-DF2 single points on 3 structures in the DFT code, with a search for lower electronic states (108 atoms): 2,499 s on 16 vCPUs (AMD EPYC 9755).", "RPBE single points on 3 structures in the DFT code, with a search for lower electronic states (108 atoms): 2,776 s on 16 vCPUs (AMD EPYC 9755).", "r²SCAN+rVV10 force constants by finite differences in the DFT code, 4 runs (106 to 108 atoms): 3,126 to 9,191 s each on 16 vCPUs (AMD EPYC, AMD EPYC 9755, Intel Xeon, Intel Xeon Platinum 8259CL).", "r²SCAN+rVV10 force constants by finite differences in the DFT code (2 atoms): 21 s on 8 vCPUs (AMD EPYC)."]}